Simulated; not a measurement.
{"formula": "Rb2Sr2IrO6", "space_group": "C2/m", "property": "Bader charges", "method": {"name": "r²SCAN, with Bader's analysis of the density", "program": "our DFT code", "known_error": "In our tests on over 100 crystals, our DFT code's and VASP's mean charges of an element differed by 0.01 e in the median, and by about 0.3 e at most, in perchlorates, where our DFT code's match a calculation with all the electrons."}, "notes": ["A Bader charge is not an oxidation state: in a salt it's usually smaller, and in an alloy it also counts how the atoms share the space.", "Our own script averages the atoms' charges, and gives any maximum of the density on a bond between two like atoms of a non-metal or metalloid to those atoms.", "The values leave out spin–orbit coupling.", "The remaining notes are on the crystal's structure and ground state.", "With spin–orbit coupling a gap in r²SCAN is usually too narrow, so it needn't be nearer the real one than the gap without.", "The magnetic orders were compared without spin–orbit coupling, which is strong on Ir, and can change which is lowest.", "r²SCAN can choose the wrong magnetic order, or give one to a crystal that really has none."], "caution": "The crystal's structure or ground state is in some doubt; see the notes after the results.", "structure": {"cell": {"a": 6.131, "b": 10.26, "c": 6.765, "beta": 106.01}, "sites": [["Rb", "4g", 0, 0.1668, 0], ["Sr", "4h", 0, 0.3374, 0.5], ["Ir", "2c", 0, 0, 0.5], ["O", "4i", 0.2079, 0, 0.3254], ["O", "8j", 0.1861, 0.137, 0.6675]], "relaxed_in": "r²SCAN", "starting_structure": "a calculated one from the Alexandria database"}, "values": {"mean_charges_e": {"Rb": 0.85, "Sr": 1.59, "Ir": 2.21, "O": -1.18}, "mean_basin_volumes_Å3": {"Rb": 26.0, "Sr": 17.3, "Ir": 11.0, "O": 16.3}}, "ground_state": {"method": "r²SCAN", "program": "our DFT code", "energy_above_hull_meV_per_atom": 43, "magnetic_order": "antiferromagnetic"}, "notes_on_the_results": {"notes": ["The basins leave out 4% of the cell, where the density is under 0.001 electrons per bohr³.", "The remaining notes are on the crystal's structure and ground state.", "Without a U, the gap in r²SCAN of a compound with moments on an open d shell can be several times too narrow."]}, "run_times": {"this_property": ["Our DFT code, r²SCAN single point with Bader charges (22 atoms, 96 k-points, spin-polarised): 50 s on 16 vCPUs (Intel Xeon)."]}}